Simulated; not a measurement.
{"material": "amorphous As₄₃S₅₇", "family": "infrared chalcogenide glasses", "design": {"base": "S", "second": "As", "second_percent": 43, "third": null, "third_percent": 0, "fourth": null, "fourth_percent": 0}, "nominal_atomic_percent": {"As": 43.0, "S": 57.0}, "method": "One cell of this glass, which learned potentials quenched from the melt and DFT then relaxed. One cell's values scatter about the glass's. The melts were cooled under a load, which was chosen to bring six trial glasses near their measured densities. So fast a quench leaves more disorder than a real glass has, and the composition may really crystallise or unmix. VASP then calculated the cells in r²SCAN+rVV10 at one k-point, without spin. A learned potential proposes how the ions follow a strain or a field, and directions in which it slides are pinned. That can leave one cell's modulus a fifth too high. The moduli are Voigt's averages, an upper bound. Neighbours are counted within 0.4 Å of the sum of their covalent radii but not across four-membered rings, and their means are over the atoms. The mean bond length averages each kind of bond's median. The formation energy is from the elements' crystals and molecules, with no correction. The electrons' responses are plain r²SCAN's. The spectrum is of independent electrons on a finer mesh, with the empty bands raised by HSE06's shift. Tauc's line is fitted where α is 100,000 to 400,000 per cm. The index is at 1550 nm, from that spectrum alone. The index leaves out the defects' absorption, below the Tauc gap or under 0.25 eV in r²SCAN. A nearly gapless cell's index can be a fifth from the others'.", "check_against_measurements": {"summary": "Against measurements on chalcogenide films and glasses, this method's mean error, and its root-mean-square error in a change, were: density 3% low and 4% (32 cases, and 1 with no value); Young's modulus 14% low and 20% (32 cases); index 7% high and 11% (18 cases); dielectric constant κ 4% high and 24% (8 cases, and 2 with no value); Tauc gap 22% low and 29% (27 cases). Over amorphous materials of all sorts, they were 1% high and 2% for 50 bond lengths, and 1% high and 13% for 53 coordination numbers. Between like materials the Tauc gap did no better than predicting no change. There were too few cases to judge dielectric constant κ. No formation energy or thermal conductivity was compared.", "properties": {"density": {"bar": "met", "least_change_taken_as_resolved": "10%"}, "Young's modulus": {"bar": "missed, with an error in a change of 20%, against a bar of 13% and 44% for predicting no change", "least_change_taken_as_resolved": "22%"}, "refractive index": {"bar": "missed, with an error in a change of 11%, against a bar of 3.5% and 22% for predicting no change", "least_change_taken_as_resolved": "13%"}, "mean bond length": {"bar": "missed, with an error in a change of 2.7% among films, against a bar of 2% and 22% for predicting no change", "least_change_taken_as_resolved": "4%"}, "mean coordination number": {"bar": "missed, with an error in a change of 13% (15% among films), against a bar of 10% and 69% for predicting no change", "least_change_taken_as_resolved": "17%"}}, "failed": {"Tauc gap, between like materials": "an error in a change of 29%, against a bar of 9% and 24% for predicting no change"}}, "atoms_in_the_cell": {"As": 42, "S": 56}, "density_g_per_cm3": 3.081, "youngs_modulus_gpa": 14.779, "mean_coordination": 2.429, "mean_bond_length_angstrom": 2.292, "formation_energy_ev_per_atom": -0.061, "static_dielectric_constant": 7.897, "refractive_index": 2.442, "tauc_gap_ev": 2.097, "bulk_modulus_gpa": 11.9, "shear_modulus_gpa": 5.715, "electronic_dielectric_constant": 5.789, "hse06_gap_between_levels_at_gamma_ev": 2.023, "failures": [], "structure_from_the_learned_potential": {"cubic_cell_side_angstrom": 13.771, "positions_angstrom": {"As": [[13.359, 10.818, 9.197], [1.387, 7.91, 12.457], [4.155, 4.273, 7.166], [3.545, 6.292, 2.756], [5.559, 0.829, 12.706], [4.963, 0.899, 7.931], [5.575, 9.676, 9.735], [12.409, 9.64, 12.186], [10.39, 3.346, 3.194], [7.657, 12.22, 7.946], [9.003, 7.41, 5.31], [11.19, 9.78, 10.0], [9.973, 10.793, 5.668], [10.898, 0.661, 12.768], [4.606, 2.644, 9.741], [10.477, 7.38, 13.073], [11.008, 2.14, 10.7], [1.757, 2.985, 3.633], [10.642, 12.29, 11.507], [4.923, 11.422, 6.911], [6.276, 12.855, 0.558], [13.408, 2.609, 13.177], [1.605, 7.019, 5.705], [3.109, 12.405, 11.325], [8.385, 9.712, 11.776], [12.423, 7.297, 7.628], [5.466, 7.559, 12.437], [1.043, 0.184, 8.556], [5.876, 7.504, 4.91], [2.615, 9.409, 1.352], [11.92, 6.46, 1.965], [7.481, 6.255, 11.659], [12.519, 9.126, 4.302], [7.779, 3.057, 11.058], [9.72, 1.689, 7.34], [8.865, 0.448, 1.923], [8.188, 1.573, 5.295], [0.975, 13.374, 3.081], [1.853, 4.866, 0.127], [1.645, 11.591, 5.907], [13.649, 5.19, 5.115], [10.886, 4.449, 6.537]], "S": [[12.776, 12.999, 8.902], [9.644, 0.369, 4.063], [7.753, 9.026, 9.735], [4.776, 2.315, 6.184], [6.869, 11.946, 5.831], [12.668, 10.692, 2.581], [1.076, 7.747, 0.951], [1.905, 2.736, 13.089], [7.255, 6.437, 6.384], [12.636, 5.069, 7.953], [11.179, 11.134, 13.351], [12.261, 10.531, 6.053], [11.671, 2.362, 6.305], [12.04, 5.755, 13.582], [3.872, 4.72, 1.151], [8.593, 3.655, 4.531], [3.055, 9.424, 12.901], [8.388, 11.987, 11.545], [0.899, 7.71, 7.718], [9.246, 3.814, 7.972], [9.993, 5.532, 2.671], [1.565, 13.758, 5.254], [2.745, 3.428, 8.746], [9.865, 12.312, 7.375], [13.042, 3.003, 10.945], [2.41, 5.93, 11.979], [8.483, 6.576, 13.672], [6.602, 0.589, 2.236], [10.811, 8.349, 1.334], [6.373, 9.618, 12.834], [11.968, 7.626, 9.806], [0.285, 10.962, 11.343], [4.479, 8.252, 2.022], [7.209, 0.707, 8.384], [2.815, 13.197, 13.507], [12.611, 12.588, 3.308], [2.041, 0.514, 10.583], [0.588, 4.806, 2.933], [7.758, 1.208, 12.381], [9.185, 9.074, 6.874], [3.704, 10.969, 5.093], [9.817, 3.8, 11.711], [4.112, 12.176, 0.938], [7.652, 8.308, 3.724], [6.471, 4.352, 12.368], [5.787, 4.295, 8.747], [13.111, 0.375, 13.128], [0.09, 1.657, 2.812], [2.226, 12.069, 8.071], [0.982, 8.693, 4.288], [4.584, 7.755, 10.334], [5.182, 9.247, 7.548], [5.395, 5.555, 3.81], [5.264, 13.038, 11.067], [1.171, 3.489, 5.803], [9.332, 2.592, 1.341]]}}, "structure_relaxed_by_dft": {"cubic_cell_side_angstrom": 13.862, "positions_angstrom": {"As": [[13.841, 10.848, 9.651], [1.389, 7.966, 12.488], [4.289, 4.241, 7.153], [3.6, 6.329, 2.67], [5.569, 0.811, 12.757], [5.247, 0.922, 7.996], [5.716, 9.689, 9.72], [12.554, 9.787, 12.528], [10.294, 3.3, 3.175], [7.754, 12.307, 7.998], [9.056, 7.531, 5.204], [11.639, 9.738, 10.174], [10.038, 10.805, 5.745], [10.953, 0.688, 12.852], [4.66, 2.673, 9.788], [10.603, 7.464, 13.258], [11.066, 2.155, 10.754], [1.685, 3.07, 3.637], [10.681, 12.36, 11.615], [5.005, 11.373, 7.006], [6.255, 12.928, 0.543], [13.467, 2.66, 13.241], [1.513, 7.093, 5.628], [3.08, 12.55, 11.387], [8.431, 9.826, 11.862], [12.525, 7.234, 7.817], [5.541, 7.594, 12.453], [0.958, 0.287, 8.696], [5.905, 7.459, 4.865], [2.582, 9.479, 1.272], [11.832, 6.41, 2.124], [7.585, 6.354, 11.681], [12.569, 9.242, 4.261], [7.848, 3.069, 11.146], [9.856, 1.561, 7.316], [8.818, 0.395, 1.91], [8.241, 1.431, 5.311], [0.882, 13.511, 3.135], [1.846, 4.923, 0.073], [1.707, 11.858, 6.114], [13.64, 5.287, 5.09], [10.899, 4.454, 6.634]], "S": [[12.991, 12.837, 8.945], [9.738, 0.355, 3.989], [7.903, 9.044, 9.817], [5.157, 2.31, 6.23], [6.87, 12.115, 5.915], [12.677, 10.856, 2.566], [1.069, 7.794, 0.898], [1.873, 2.76, 13.22], [7.388, 6.382, 6.237], [12.75, 5.0, 8.01], [11.064, 11.183, 13.499], [12.33, 10.547, 6.075], [11.72, 2.421, 6.208], [12.075, 5.778, 13.812], [3.925, 4.845, 0.976], [8.569, 3.553, 4.628], [3.087, 9.457, 12.918], [8.404, 12.109, 11.589], [0.908, 7.724, 7.686], [9.269, 3.64, 8.008], [9.843, 5.482, 2.639], [1.534, 0.093, 5.272], [2.825, 3.255, 8.599], [9.972, 12.338, 7.438], [13.111, 2.964, 10.975], [2.298, 5.943, 11.949], [8.519, 6.773, 13.716], [6.572, 0.415, 2.346], [10.814, 8.352, 1.486], [6.364, 9.708, 12.809], [12.369, 7.564, 10.038], [0.203, 11.355, 11.851], [4.449, 8.359, 2.025], [7.488, 0.708, 8.56], [2.816, 13.307, 13.573], [12.623, 12.693, 3.395], [2.013, 0.608, 10.708], [0.482, 4.871, 2.922], [7.765, 1.231, 12.519], [9.21, 9.089, 6.904], [3.684, 11.059, 5.228], [9.873, 3.784, 11.844], [4.076, 12.229, 0.879], [7.604, 8.482, 3.733], [6.562, 4.444, 12.394], [5.748, 4.418, 8.865], [13.165, 0.419, 13.25], [0.014, 1.729, 2.869], [2.53, 12.622, 8.095], [0.935, 8.846, 4.283], [4.657, 7.803, 10.361], [5.374, 9.194, 7.532], [5.53, 5.6, 3.596], [5.265, 13.086, 11.118], [1.114, 3.608, 5.804], [9.145, 2.58, 1.371]]}}, "run_times": ["melt and quench on a learned NEP in LAMMPS, and an anneal on PET-MAD-S 1.6, 6 runs (98 to 102 atoms): 712 to 771 s each on 4 vCPUs (Intel Xeon).", "r²SCAN+rVV10 relaxation in VASP, 6 runs (98 to 102 atoms): 268 to 2,216 s each on 16 vCPUs (AMD EPYC, Intel Xeon).", "r²SCAN response to a field in VASP, 4 runs (98 to 102 atoms): 831 to 2,073 s each on 16 vCPUs (AMD EPYC, Intel Xeon).", "r²SCAN+rVV10 force constants in VASP, 4 runs (98 to 102 atoms): 434 to 778 s each on 16 vCPUs (AMD EPYC, Intel Xeon).", "r²SCAN+rVV10 elastic constants in VASP, 6 runs (98 to 102 atoms): 544 to 1,038 s each on 16 vCPUs (AMD EPYC, Intel Xeon).", "HSE06 levels in VASP, 4 runs (98 to 102 atoms): 162 to 188 s each on 16 vCPUs (AMD EPYC, Intel Xeon).", "r²SCAN optical spectrum in VASP, 4 runs (98 to 102 atoms): 381 to 588 s each on 16 vCPUs (AMD EPYC, Intel Xeon)."]}